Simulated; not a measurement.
{"step": "Ni(acac)* → Ni(CH3C(O)CHC(CH2)O)* + H*", "abbreviations": {"acac": "acetylacetonate, C5H7O2"}, "face": "NiSi(111)", "about": "Part of a network of reactions for the thermal atomic layer deposition of NiSi on itself. The slab was cut from the crystal at rev-vdW-DF2's lattice (a = 5.156, b = 3.364, c = 5.600 Å), and is 8.2 Å thick, with its lowest 57% of atoms held and Ni and Si outermost. In rev-vdW-DF2 it had the lowest surface energy, by only 1 to 3%, of 39 endings of 9 low-index faces that aren't polar, each in its smallest cell, at chemical potentials midway between those of the film's equilibria with its two neighbouring solids. In rev-vdW-DF2's tests of this slab with Cl, CO and an adatom, a finer k-mesh than the energies' moved an energy of adsorption by up to 0.01 eV (0.8%), a wider cell (where the site was the same) by 0.009 eV (0.7%), and more held layers by 0.03 eV (2.3%), where the percentages are of those energies' mean size.", "method": "Plane-wave PAW DFT in our DFT code. rev-vdW-DF2 made the structures and vibrations, from starts that learned potentials proposed, and r²SCAN+rVV10, optB88-vdW and RPBE are single points on those structures. optB88-vdW is close kin to rev-vdW-DF2, so their agreement shows little, and RPBE has no dispersion, so it binds large fragments too weakly. A star marks what is adsorbed. Each fragment is alone in its cell on a clean face, where a film that grows is crowded and rough. Energies are electronic, with no zero-point energy unless they say so. The slab is Ni42Si48, with its lowest 51 atoms held, in a cell of 1.16 nm² by 25 Å, with a dipole correction. Its k-mesh is 2×2 shifted for structures and 3×3 shifted for energies, which are extrapolated from a Gaussian smearing of 0.2 eV. Each energy had a search for lower electronic states. rev-vdW-DF2's also tested for a magnet, and the other methods have spin only where it found one. Wavenumbers are with the slab held still, so by the reduced mass the stretch of a bond to one of its atoms is too low, by up to about half where that atom is much the lighter. Reactants and products are each at their lowest found, and apart, from runs that aren't among those timed here. Atoms count as bonded within 1.22 times the sum of their covalent radii plus 0.1 Å, and hollows of different stacking aren't told apart.", "search": "The learned potential PET-MAD began 18 scans and 40 guesses with the bonds half made, and refined the lowest, which it also tried at 24 other places. Another learned potential climbed from 32 copies of the lowest tops. A second search began from a low pose of Ni(acac)* that DFT had relaxed, and DFT also tried pulling that apart. DFT tried 3 of the lowest paths, and a lower one may exist. Moves between sites and conformers are taken to be faster than the step. One calculator jumped between all these structures, which is the likely cause of any warning on its trajectory's energy.", "known_errors": ["Against 15 barriers of small molecules on Ru, Rh, Ir and NiAl, derived from measurements (three are those of functionals that match molecular beams, one of them RPBE), the mean absolute error was 0.41 eV (46% of the mean size) in rev-vdW-DF2, 0.50 (55%) in r²SCAN+rVV10, 0.35 (39%) in optB88-vdW and 0.16 (18%) in RPBE. On average rev-vdW-DF2 put the 7 from the gas 0.56 eV (77%) too low, the 5 splittings on the surface 0.29 eV (31%) too low and the 3 recombinations 0.28 eV (22%) too high. In rev-vdW-DF2, 29 differences between them of over 0.2 eV (0.87 on average) were 58% off, and 86% had the right sign. So rev-vdW-DF2 missed our pass mark (0.2 eV and 25%, with differences under 50% off and 85% right in sign). RPBE met it. Trends between faces are barely tested. No measured case had a halogen, a precursor or a large ligand, or was on Mo or a silicide.", "In all 26 whole reactions that were checked against tabulated enthalpies (of metal halides, carbonyls and RuO₄), all four methods put the way from the gaseous precursor to the film too far uphill, by a mean 1.6 to 1.9 eV a molecule (47% to 57% of the mean size). Their spread doesn't show this error, and how it's shared among the steps is unknown.", "A random 162 steps were searched again on PET-MAD alone, about three times as hard and from another seed. In rev-vdW-DF2 its top was over 0.1 eV lower (about 14% of a typical barrier) in 24, and that much higher in 11. Only 10 of the lower ones were converged saddles that lead to the products, and those were at most 0.5 eV lower.", "As a test of the program alone, VASP made r²SCAN+rVV10 single points on the same structures for 1099 steps of smaller fragments without spin. Its barriers differed from our DFT code's by a mean 0.004 eV (0.6% of their mean size), and by at most 0.03."], "outcome": "The top is a saddle that was converged on DFT's forces, with a negative curvature along its mode. DFT relaxations from its two sides gave the structures before and after it. Those could stop at 0.05 eV/Å, so either may be a shelf and no true minimum.", "top_above_the_reactants_eV": {"rev-vdW-DF2": 1.19, "r²SCAN+rVV10": 1.26, "optB88-vdW": 1.17, "RPBE": 1.26, "range": "0.09 eV, 7% of their mean size (0.09 eV without RPBE)"}, "reaction_energy_eV": {"rev-vdW-DF2": -0.01, "r²SCAN+rVV10": -0.12, "optB88-vdW": -0.09, "RPBE": -0.11, "range": "0.11 eV, of values near zero (0.11 eV without RPBE)", "signs": "too near zero to tell"}, "rates": {"about": "By transition-state theory, at kT/h over the highest in free energy of the top and the two sides, with no tunnelling, diffusion or count of equivalent paths. Where two fragments meet, a constant is per site, and is to be multiplied by both coverages. The adsorbate's atoms vibrate harmonically on a rigid slab, with imaginary modes and those under 50 cm⁻¹ raised to that, which understates the entropy of what is loosely bound.", "°C": [200, 300, 400], "forward": {"rev-vdW-DF2_zero_point_change_to_the_top_eV": -0.14, "rev-vdW-DF2_prefactor_over_the_top_at_300_°C_per_s": "3.2e+12", "log10_rate_constant_per_s": {"rev-vdW-DF2": [1.3, 3.3, 4.7], "r²SCAN+rVV10": [0.5, 2.7, 4.2], "optB88-vdW": [1.6, 3.5, 4.9], "RPBE": [0.6, 2.7, 4.2], "range": [1.1, 0.8, 0.7], "range_without_RPBE": [1.1, 0.8, 0.7]}}, "backward": {"rev-vdW-DF2_zero_point_change_to_the_top_eV": -0.07, "rev-vdW-DF2_prefactor_over_the_top_at_300_°C_per_s": "1.6e+12", "log10_rate_constant_per_s": {"rev-vdW-DF2": [0.1, 2.2, 3.8], "r²SCAN+rVV10": [-1.7, 0.7, 2.5], "optB88-vdW": [-0.5, 1.8, 3.3], "RPBE": [-1.6, 0.8, 2.5], "range": [1.8, 1.5, 1.3], "range_without_RPBE": [1.8, 1.5, 1.3]}}}, "in_rev-vdW-DF2": {"apart": {"Ni(acac)*": "Ni to 2 Ni and 3 Si; C to 1 Si (×2); O to 1 Si", "Ni(CH3C(O)CHC(CH2)O)*": "Ni to 2 Ni and 3 Si; C to 1 Si; O to 1 Si", "H*": "H to 1 Si"}, "along_the_path": {"before": {"eV_against_the_top_on_the_structures_mesh": -0.77, "parting_C2–H4_Å": 1.11, "bonded": "Ni to 1 Ni and 3 Si; O to 1 Si"}, "top": {"eV_against_the_top_on_the_structures_mesh": 0.0, "parting_C2–H4_Å": 1.69, "bonded": "Ni to 1 Ni and 3 Si; H to 1 Si; C to 1 Ni; O to 1 Si"}, "after": {"eV_against_the_top_on_the_structures_mesh": -0.16, "parting_C2–H4_Å": 2.52, "bonded": "Ni to 1 Ni and 3 Si; H to 1 Si; C to 1 Ni; O to 1 Si"}}, "at_the_top": {"bonds_to_the_slab_Å": {"Ni1–Si(s)": [2.22, 2.26, 2.27], "Ni1–Ni(s)": [2.64], "H4–Si(s)": [1.62], "C8–Ni(s)": [2.25], "O15–Si(s)": [1.71]}, "own_bonds_Å": {"C2–C6": 1.4, "Ni1–O7": 1.85, "C6–O7": 1.31, "C6–C8": 1.47, "C8–C10": 1.41, "C10–C11": 1.5, "C10–O15": 1.37}, "bader_charge_e": -1.68, "bader_charges_e": {"Ni1": -0.13, "C2": -0.08, "C6": 0.71, "O7": -1.11, "C8": -0.1, "C10": 0.51, "C11": 0.02, "O15": -1.32}, "work_function_eV": {"clean": 4.92, "with_it": 4.45}, "d_band_centre_of_the_bonded_atoms_when_clean_eV": -1.96, "largest_move_of_a_slab_atom_Å": 0.18, "wavenumbers_cm-1": "608i 79 91 108 161 167 184 191 210 214 232 331 352 362 418 468 495 582 597 639 648 764 838 873 895 922 982 1006 1016 1129 1192 1294 1306 1346 1362 1408 1417 1450 1495 2920 2977 3033 3040 3063 3137", "structure_Å": "Ni1 0.00 0.00 0.92; C2 -0.10 -3.01 2.72; H3 0.79 -2.59 3.20; H4 0.92 -3.43 1.43; H5 -0.35 -4.04 2.96; C6 -1.11 -2.11 2.37; O7 -0.89 -0.82 2.31; C8 -2.47 -2.62 2.13; H9 -2.61 -3.66 2.45; C10 -3.67 -1.90 2.08; C11 -4.89 -2.40 2.79; H12 -4.88 -3.50 2.90; H13 -5.82 -2.08 2.29; H14 -4.89 -1.95 3.80; O15 -3.76 -0.58 1.71; Si(s) -1.12 -1.18 -0.65; Ni(s) -1.89 1.12 -0.55; Si(s) 0.27 1.88 -0.32; Si(s) 1.89 -0.26 -0.20; Si(s) 1.74 -3.65 0.06; Ni(s) -2.87 -2.72 -0.08; Si(s) -3.47 -0.40 0.03"}}, "run_times": ["a search for a fragment's poses with the learned potential PET-MAD (105 atoms): 911 s on 16 vCPUs (AMD EPYC).", "a search for a step's saddles with the learned potential PET-MAD, 2 runs (105 atoms): 882 to 1,747 s each on 16 vCPUs (AMD EPYC, Intel Xeon).", "rev-vdW-DF2 search for a saddle and its ends in our DFT code, with the learned potential PET-MAD choosing the steps, 3 runs (105 atoms): 986 to 2,659 s each on 16 vCPUs (AMD EPYC, Intel Xeon).", "rev-vdW-DF2 relaxation of a slab in our DFT code (90 atoms): 40 s on 16 vCPUs (AMD EPYC).", "rev-vdW-DF2 single point on a slab in our DFT code, with a search for lower electronic states, 3 runs (90 to 105 atoms): 27 to 255 s each on 16 vCPUs (AMD EPYC).", "r²SCAN+rVV10 single point on a slab in our DFT code, with a search for lower electronic states, 2 runs (90 to 105 atoms): 126 to 136 s each on 16 vCPUs (AMD EPYC).", "optB88-vdW single point on a slab in our DFT code, with a search for lower electronic states, 2 runs (90 to 105 atoms): 44 to 74 s each on 16 vCPUs (AMD EPYC).", "RPBE single point on a slab in our DFT code, with a search for lower electronic states, 2 runs (90 to 105 atoms): 29 to 31 s each on 16 vCPUs (AMD EPYC).", "searches for saddles and their ends with a learned potential, and not DFT (105 atoms): 23 s on one shared H100.", "rev-vdW-DF2 force constants of an adsorbate by finite differences in our DFT code, 3 runs (105 atoms): 415 to 675 s each on 16 vCPUs (AMD EPYC, Intel Xeon)."]}